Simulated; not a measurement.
{"formula": "Y2NCl3", "space_group": "Pbcn", "property": "large polarons", "method": {"name": "r²SCAN, by Fröhlich's model and Feynman's solution of it, from the band masses, the Born charges and the vibrations at Γ", "program": "dft", "known_error": "In our tests on six simple semiconductors and halides, the electrons' coupling lay within 20% of the value that follows from measurements in five (listed by Devreese, arXiv:cond-mat/0004497) and was half of it in CuCl (whose measured phonon we took from memory), and holes, edges of d or f bands and compounds of Pb, Bi or Po weren't tested."}, "notes": ["Masses are in electron masses, at the polar phonons' energy from each band edge, and α is the Fröhlich coupling. The model leaves out short-range forces, which can trap a carrier whatever its α.", "Here k is in the reciprocal vectors of the cell that is given.", "The remaining notes are on the crystal's structure and ground state.", "The gap of a halide in r²SCAN is typically 25 to 35% too narrow, by our tests."], "caution": "Some of these results are doubtful; see the notes after them.", "values": {"electron_frohlich_coupling": 3.37, "electron_polaron_binding_meV": 147, "electron_polaron_mass_m_e": 2.6, "hole_frohlich_coupling": null, "hole_polaron_binding_meV": null, "hole_polaron_mass_m_e": null, "mean_longitudinal_polar_phonon_meV": 42}, "structure": {"cell": {"a": 12.832, "b": 6.686, "c": 6.115}, "sites": [["Y", "8d", 0.0915, 0.1706, 0.0086], ["N", "4c", 0, 0.9869, 0.25], ["Cl", "4c", 0, 0.4922, 0.25], ["Cl", "8d", 0.2236, 0.1345, 0.3865]], "relaxed_in": "r²SCAN", "starting_structure": "a calculated one from the Materials Cloud three-dimensional crystals database, as copied in the data set Massive Atomic Diversity"}, "ground_state": {"method": "r²SCAN", "program": "dft", "energy_above_hull_meV_per_atom": 0, "magnetic_order": "none"}, "notes_on_the_results": {"notes": ["ε∞ is 4.00 and ε₀ is 11.1, and 1/ε∞ − 1/ε₀, as a mean over directions, is 0.159. The longitudinal polar modes that screen most lie between 18 and 74 meV. One mean stands for them only roughly.", "Electrons, at Γ: the conductivity mass is 1.2, and α uses ⟨√m⟩² = 1.2. Summed over the polar modes, α is 3.37, and with a mean phonon of 41 meV the length √(ħ/2mω) is 8.6 Å. The polaron is bound by 147 meV, and its mass is 2.6.", "Holes, at a point near k = (0, 0.25, 0): the conductivity mass is 2.1, and α uses ⟨√m⟩² = 2.8. Summed over the polar modes, α is 5.04, and with a mean phonon of 41 meV the length √(ħ/2mω) is 5.8 Å. The polaron is bound by 224 meV, and its mass is 35. With the band's anisotropy, the coupling is taken to add to the polaron's mass as α = 7.15 would in a round band. By direction and band, the masses run from about 0.99 to 14 or more, so one mass stands for them only roughly. The polaron's mass is unsure, since at so strong a coupling it rises steeply with any error in α, and the carrier may trap itself. None of these numbers for the holes counts as a value, since in r²SCAN another valley at a point near k = (0, 0, 0.39), or a flat stretch of the band, lies within 0.05 eV of their edge, and the model leaves that out."]}, "run_times": {"this_property": ["r²SCAN DFPT Γ-point phonons, permittivity and Born charges with their ground state (24 atoms, 18 k-points, further k-points of its own for the field's response): 79 s on 16 vCPUs (Intel Xeon).", "r²SCAN single point with band energies, 2 runs (24 atoms, 18 k-points): 22 s (bands at 56 k-points) and 30 s (bands at 98 k-points) on 16 vCPUs (Intel Xeon).", "r²SCAN single point with band energies, 3 runs (24 atoms, 18 k-points): from 16 s (bands at 5 k-points) to 25 s (bands at 8 k-points) on 4 vCPUs (Intel Xeon), summing to 62 s.", "Together these used 39 vCPU-minutes."]}}